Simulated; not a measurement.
{"formula": "Nb2GeSiSb2", "space_group": "P-4m2", "property": "optical response and colour of a metal", "method": {"name": "r²SCAN", "program": "dft", "known_error": "In our tests on 21 metals, its reflectance near 633 nm missed the measured one by 4 percentage points in the median, but by 19 to 28 in copper, TiN and AuAl₂, and in an earlier test by 38 in VN."}, "notes": ["The spectrum is that of independent particles, without local fields or spin–orbit coupling. The free electrons' damping isn't calculated, but taken as 0.1 eV. The transitions between bands are smeared by 0.1 eV, and their lifetimes, which would smooth peaks and dips, are left out.", "A reflectance is a flat surface's at normal incidence, and the colour is that of its mirror reflection in daylight. They and ε are means over polarisations. The film is free-standing and has that mean ε, and the sunlight is AM1.5G. The sphere is far smaller than the wavelength, and a value for a range is a mean over photon energy.", "The lowest plasmon is taken as the first energy at which ε₁ rises through zero with an ε₂ under 2, or under 5 if that zero is sharp. The strongest peak of energy loss can lie far higher. Over 8 eV ε₁ often grazes zero, so the plasmon can be many eV wide, and another zero could have counted. Its energy hasn't been tested against measurement."], "values": {"unscreened_plasma_energy_of_free_electrons_eV": 2.3, "least_unscreened_plasma_energy_over_polarisations_eV": 2.2, "polarisation_of_plasmon_and_onset": "none, as they are those of the mean ε", "lowest_plasmon_eV": 18.98, "interband_onset_eV": null, "reflectance_percent": {"450 nm": 55, "550 nm": 49, "633 nm": 48, "650 nm": 48}, "permittivity_at_633_nm": {"ε1": 21, "ε2": 17}, "interband_ε2": {"0.5 eV": 11, "0.75 eV": 14, "1 eV": 17, "1.25 eV": 12, "1.5 eV": 12, "2 eV": 16, "3 eV": 26, "5 eV": 20}, "colour_CIELAB": {"L*": 76, "a*": 0, "b*": -5, "C*": 5}, "sunlight_absorbed_by_an_opaque_piece_percent": 52, "daylight_through_a_10_nm_film_percent": 19, "width_of_hyperbolic_range_eV": 0.0, "absorption_of_a_small_sphere_in_water_um2_per_um3": {"400 to 700 nm": 5.7, "700 to 1350 nm": 2.6}, "mean_interband_ε2_from_800_to_2500_nm": 13}, "structure": {"cell": {"a": 3.692, "c": 8.228}, "sites": [["Nb", "2g", 0, 0.5, 0.2422], ["Ge", "1a", 0, 0, 0], ["Si", "1b", 0.5, 0.5, 0], ["Sb", "2g", 0, 0.5, 0.6149]], "relaxed_in": "r²SCAN", "starting_structure": "a calculated one from the Open Quantum Materials Database"}, "ground_state": {"method": "r²SCAN", "program": "dft", "energy_above_hull_meV_per_atom": 6, "magnetic_order": "none"}, "notes_on_the_results": {"notes": ["The free electrons' plasma energy is 2.30 eV (2.4 across c and 2.2 along c). The mean ε₁ first rises through zero at 0.43 eV, but with an ε₂ of 17 that is too damped to count as a plasmon. The lowest zero that is sharp, or has little loss, is the plasmon at 18.98 eV.", "Up to 8 eV, the mean ε₂ of the transitions between bands has local peaks of 17 at 1.0 eV, 29 at 2.7 eV and 21 at 4.7 eV. It is already over 1 at 0.3 eV, the lowest energy that is looked at, so no onset is given. A clear window, in which it stays under 1 just above the plasmon, is looked for only where the plasmon lies under 5 eV.", "At 633 nm, depending on the polarisation, it reflects 47% across c and 50% along c, a contrast of 3 points.", "Between 0.5 and 5 eV, a small sphere of it in water absorbs with its most prominent peak at 1.16 eV, where its cross-section for each volume is 3.0 μm² per μm³ and ε is 14 + 13i for the polarisation that absorbs most. By 5 eV that cross-section has risen further, to 27. The sphere's plasmon needs ε₁ near −3.5 and a small ε₂.", "From 3.92 eV to 4.34 eV, ε₁ is negative for one polarisation and positive for another, and that is the widest of several such stretches. But to count as hyperbolic it has to be larger in size than ε₂ in both, and no such range is 0.05 eV wide. Within that stretch it comes nearest at 4.12 eV, where ε is 2.5 + 19i across c and −1.4 + 18i along c."]}, "run_times": {"this_property": ["r²SCAN single point with independent-particle optics (6 atoms, 576 k-points, 44 empty bands, k·p interpolation between the k-points): 6.5 min on 4 vCPUs (AMD EPYC)."]}}